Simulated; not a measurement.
{"material": "amorphous Zn₆₀In₄₀ oxide", "family": "amorphous oxide semiconductors", "design": {"base": "In", "second": "Zn", "second_percent": 60, "third": null, "third_percent": 0, "fourth": null, "fourth_percent": 0}, "nominal_atomic_percent": {"In": 18.18, "O": 54.55, "Zn": 27.27}, "method": "The learned potential PET-MAD-S 1.6 cooled 6 melts of about 99 atoms (starting temperature 2600 to 3300 K) at 57 to 190 K/ps, with its pressure corrected to DFT's, to 45% of their starting temperature, and then to 300 K in a few ps. r²SCAN+rVV10 then relaxed each glass's atoms and volume at 0 K. Springs kept the hot anions from pairing. So fast a quench leaves more disorder than a real glass has, and the composition may really crystallise or unmix. VASP then calculated the cells in r²SCAN+rVV10 at one k-point, without spin. A cell counts as relaxed if no force is over 0.15 eV/Å. A learned potential proposes how the ions follow a strain or a field, and directions in which it slides are pinned. That can leave one cell's modulus a fifth too high. The moduli are Voigt's averages, an upper bound. Neighbours are counted within 1.32 times the cation's usual distance to its three nearest anions, and their means are over the cations. The mean bond length averages each kind of bond's median. The formation energy is from the elements' crystals and molecules, whose runs had their own cutoff and k-meshes, with no correction. The electrons' responses are plain r²SCAN's. ε∞ is from our DFT code, by perturbation theory on a 3×3×3 mesh, with the cells as VASP had relaxed them. The ions' part of κ is VASP's, with Born charges from a finite field at one k-point. The spectrum is VASP's, of independent electrons on a 3×3×3 mesh, with the empty bands raised by HSE06's shift. Tauc's line is fitted where α is 30,000 to 200,000 per cm, and no gap is given where it ends well below the cells' lowest transitions. The index is at 633 nm, from our DFT code's ε∞, with that spectrum's dispersion.", "check_against_measurements": {"summary": "Against measurements on dense films and bulk glasses of oxides and oxynitrides, this method's mean error, and its root-mean-square error in a change, were: density 1% low and 5% (45 cases); Young's modulus 18% low and 21% (29 cases); index 1% high and 3% (34 cases); dielectric constant κ 3% low and 37% (76 cases); Tauc gap 13% low and 23% (31 cases, and 1 with no value). Over amorphous materials of all sorts, they were 1% high and 2% for 50 bond lengths, and 1% high and 13% for 53 coordination numbers. No formation energy or thermal conductivity was compared. Those cases had ε∞ from VASP's finite field at one k-point, so the index and κ with our DFT code's ε∞ haven't been compared with measurements.", "properties": {"density": {"bar": "met", "least_change_taken_as_resolved": "12%"}, "Young's modulus": {"bar": "missed, with an error in a change of 21% (23% among films), against a bar of 11% and 64% for predicting no change", "least_change_taken_as_resolved": "26%"}, "refractive index": {"bar": "missed, with an error in a change of 4.1% among films, against a bar of 3.5% and 19% for predicting no change", "least_change_taken_as_resolved": "7%"}, "dielectric constant κ": {"bar": "missed, with an error in a change of 37% (45% among films), against a bar of 15% and 90% for predicting no change", "least_change_taken_as_resolved": "57%"}, "mean bond length": {"bar": "missed, with an error in a change of 2.7% among films, against a bar of 2% and 22% for predicting no change", "least_change_taken_as_resolved": "4%"}, "mean coordination number": {"bar": "missed, with an error in a change of 13% (15% among films), against a bar of 10% and 69% for predicting no change", "least_change_taken_as_resolved": "17%"}}}, "density_g_per_cm3": {"mean": 6.164, "standard_error": 0.04, "cells": 6}, "youngs_modulus_gpa": {"mean": 96.081, "standard_error": 3.026, "cells": 6}, "refractive_index": {"mean": 2.215, "standard_error": 0.008, "cells": 4}, "static_dielectric_constant": {"mean": 13.586, "standard_error": 0.368, "cells": 4}, "mean_coordination": {"mean": 4.644, "standard_error": 0.026, "cells": 6}, "mean_bond_length_angstrom": {"mean": 2.06, "standard_error": 0.003, "cells": 6}, "formation_energy_ev_per_atom": {"mean": -1.642, "standard_error": 0.007, "cells": 6}, "reuss_lower_bound_on_youngs_modulus_gpa": 88.299, "neighbours": {"In": {"O": {"number": 5.398, "median_distance_angstrom": 2.151}}, "O": {"In": {"number": 1.799, "median_distance_angstrom": 2.151}, "Zn": {"number": 2.071, "median_distance_angstrom": 1.981}}, "Zn": {"O": {"number": 4.142, "median_distance_angstrom": 1.981}}}, "notes_on_the_results": {"remarks": ["1 of the 6 melts showed Bragg peaks at first, and ended amorphous only when cooled again, faster.", "HSE06's highest filled and lowest empty levels at Γ, which may be a defect's, lie 2.15, 2.13, 2.26, 2.18 eV apart in the cells. It puts the six levels on each side of the gap 1.20 eV further apart, on average, than r²SCAN does.", "No Tauc gap is given, since the fitted line ends below the cells' lowest transitions.", "The cells' own indices are 2.227, 2.191, 2.218, 2.224, and those cells' mean density is 6.158 g/cm³."]}, "run_times": ["melt and quench on the learned potential PET-MAD-S 1.6, 6 runs (99 atoms): 2,056 to 3,878 s each on 16 vCPUs (AMD EPYC, Intel Xeon).", "r²SCAN response to a field in our DFT code, 4 runs (99 atoms): 30 to 32 s each on one H100."]}